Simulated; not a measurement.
{"formula": "CrMnAl2", "space_group": "P4mm", "property": "magnetic moments under pressure", "method": {"name": "r²SCAN, from cells of slightly less and more volume with the shape and atoms relaxed, at 0 K", "program": "dft", "known_error": "In our tests of r²SCAN on three strongly magnetic metals, the net moment's fall with pressure was within 12% of the measured one in two of them, but three times too small in YFe₂, and in 29 crystals whose d ln m/d ln V was 1 or more, another meta-GGA found no magnetic order in half, and typically differed by a factor of two in the rest."}, "notes": ["r²SCAN can give V, Cr or Mn moments that are too large, or that the real metal lacks, and may then make it far too soft. In one test, on ten metals in which a third or more of the atoms were of those elements and had at least 1 μB, three bulk moduli were 24 to 43% below the measured ones, and the rest within 18%.", "The remaining notes are on the crystal's structure and ground state.", "r²SCAN puts the magnetic metals Cr, Fe and Co too low in energy beside many of their compounds, so one that has been made can seem unstable, most of all where that element is among its competing phases.", "r²SCAN can give a metal moments that are too large, or that the real one lacks, and can choose the wrong order."], "structure": {"cell": {"a": 3.072, "c": 5.847}, "sites": [["Cr", "1a", 0, 0, 0], ["Mn", "1b", 0.5, 0.5, 0.2351], ["Al", "1a", 0, 0, 0.4792], ["Al", "1b", 0.5, 0.5, 0.7567]], "relaxed_in": "r²SCAN", "starting_structure": "a calculated one from the Alexandria database"}, "values": {"log_moment_slope_with_log_volume": 1.63, "hydrostatic_bulk_modulus_GPa": 93.1}, "ground_state": {"method": "r²SCAN", "program": "dft", "energy_above_hull_meV_per_atom": 156, "magnetic_order": "ferrimagnetic"}, "notes_on_the_results": {"notes": ["With 2% less and more volume (steps of 0.02 in ln V), and the shape and atoms relaxed, in the same magnetic order, the pressure changes by +1.93 and −1.79 GPa, which is a bulk modulus of 93.1 GPa. Each 1% of volume changes a by 0.36% and c by 0.28%.", "The integral of the spin density's size, which is 1.51 μB per atom, changes by −3.34% when squeezed and by +3.19% when stretched, so d ln m/d ln V is 1.63. The net moment changes by −0.023 and +0.019 μB per formula unit."]}, "run_times": {"this_property": ["r²SCAN relaxation in a fixed cell, 5 runs (4 atoms, 3,600 k-points, spin-polarised): from 7 s (1 step) to 19 s (2 steps) on 16 vCPUs, summing to 69 s."]}}